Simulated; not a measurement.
{"formula": "MnMoO4", "space_group": "P2/c", "property": "relaxed structure and ground state", "method": {"name": "LDA", "program": "dft", "in_general": "The crystal is relaxed with density functional theory in a plane-wave PAW code, using LDA, the local density approximation, with spin. DFT starts from a learned potential's guess (PET-MAD or PET-OMat) where that lies near the starting structure, and from the starting structure too where the guess goes far. A few collinear magnetic orders are tried wherever a moment survives, and the relaxation keeps the starting symmetry unless such an order lowers it. All this is at 0 K, for perfectly ordered crystals, without zero-point energy, spin–orbit coupling, a Hubbard U or long-range dispersion forces.", "caveats": ["The ground state's runs didn't search the filling of the open d or f shell, so a state of lower energy, perhaps with a gap, may have been missed.", "Its PAW files were made for PBE, and in tests two programs' LDA formation energies typically differed by 0.01 eV per atom, and by 0.02 in oxides.", "This is the dense wolframite form. The usual form is in C2/m, and is calculated apart."]}, "structure": {"cell": {"a": 4.451, "b": 5.407, "c": 4.744, "beta": 91.19}, "sites": [["Mn", "2e", 0, 0.1277, 0.25], ["Mo", "2f", 0.5, 0.6282, 0.25], ["O", "4g", 0.2315, 0.1238, 0.5819], ["O", "4g", 0.2461, 0.3641, 0.095]], "relaxed_in": "LDA", "starting_structure": "a calculated one from the Materials Project", "before_relaxation": {"space_group": "P2/c", "cell": {"a": 4.749, "b": 5.729, "c": 4.951, "beta": 90.59}, "sites": [["Mn", "2e", 0, 0.182, 0.25], ["Mo", "2f", 0.5, 0.6852, 0.25], ["O", "4g", 0.2451, 0.1232, 0.6006], ["O", "4g", 0.2846, 0.3942, 0.0577]]}}, "values": {"volume_Å3_per_atom": 9.51, "density_g_per_cm3": 6.25, "formation_energy_eV_per_atom": -2.137, "band_gap_eV": 0.0, "magnetic_order": "antiferromagnetic", "net_spin_moment_μB_per_formula_unit": 0.0, "largest_atomic_spin_moment_μB": 2.05}, "notes_on_the_results": {"notes": ["Relaxed MnMoO₄: space group P2/c, 12 atoms in the primitive cell, 9.51 Å³ per atom, 6.25 g/cm³", "Neighbours: Mn has 6 O (2 at 1.85, 2 at 1.86 and 2 at 1.89 Å) [MnO₆ octahedron, angles 86 to 93°]. Mo has 6 O (4 at 1.96 and 2 at 2.01 Å) [MoO₆ octahedron, angles 86 to 93°]. O1 has 2 Mn at 1.86 and 1.89 Å and 1 Mo at 1.96 Å. O2 has 1 Mn at 1.85 Å and 2 Mo at 1.96 and 2.01 Å. The shortest Mn–Mn distance is 2.74 Å, Mo–Mo 2.75 Å and Mn–Mo 3.48 Å.", "Formation energy: −2.137 eV per atom, from α-Mn (space group I-43m), bcc Mo (space group Im-3m) and O₂ molecules.", "Magnetism: antiferromagnetic, with no net moment. Spins are opposed in half of the Mn–Mn pairs at 2.74 Å. The moments within atomic spheres, whose radii are about 0.4 of each atom's shortest bond and so grow with it, are Mn ±2.05, Mo ±0.06 μB.", "This is the lowest state found from 23 collinear starts. On the structure to which parallel spins first relaxed, rougher runs with fewer k-points give the states these energies in meV per Mn, by the share of Mn–Mn pairs that are opposed: this order (half at 2.75 Å, all at 4.46 Å and all at 5.41 Å), −37; none at 2.75 Å, all at 4.46 Å and all at 5.41 Å, −27; half at 2.75 Å, all at 4.46 Å and none at 5.41 Å, −19.7; all at 2.75 Å, none at 4.46 Å and none at 5.41 Å, −18.3; parallel, 0. With each relaxed and with the full k-points, this state lies 35 meV per Mn below parallel spins. The list leaves out further states, from −12.9 up.", "Parallel spins gain 14.7 meV per Mn by a distortion that changes the crystal's symmetry, to which an opposed order led, and the comparison allows for that.", "This order strains the crystal by up to 0.8% and shifts atoms by up to 0.06 Å, which is averaged out in the structure above. Before that averaging, Mn has 6 O at 1.84 to 1.91 Å.", "Band gap (LDA): none, so it is a metal. The density of states at the Fermi level, averaged over about 0.1 eV, is 0.36 per eV per atom."]}, "run_times": {"this_calculation": ["LDA single point, 23 runs: from 8 s (12 atoms, 72 k-points, spin-polarised) to 31 s (24 atoms, 80 k-points, spin-polarised, light settings) on 4 vCPUs (Intel Xeon), summing to 7.2 min.", "LDA single point, 12 runs (spin-polarised): from 7 s (24 atoms, 80 k-points, light settings) to 24 s (24 atoms, 441 k-points) on 16 vCPUs, summing to 2.0 min.", "LDA relaxation, 8 runs (spin-polarised): from 8 s (12 atoms, 336 k-points, 5 steps) to 83 s (24 atoms, 180 k-points, 10 steps) on 16 vCPUs (AMD EPYC), summing to 4.8 min.", "LDA single point with band energies (24 atoms, 441 k-points, bands at 484 k-points, spin-polarised): 2.2 min on 16 vCPUs (AMD EPYC).", "Together these used 2.9 vCPU-hours."]}}